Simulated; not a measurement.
{"formula": "SrMgZn11", "space_group": "C2/m", "property": "orbital make-up of the electronic states", "method": {"name": "r²SCAN, with Löwdin's projections of the states", "program": "our DFT code", "known_error": "In our tests on 61 crystals, our DFT code and VASP agreed within 0.05 eV on a centre and 1 point on a share nine times in ten, but another choice of orbitals often changes a share by 10 to 60% of itself, and typically moves a centre by 0.1 eV, or by 0.3 for an early metal's d and 0.7 for a metal's p."}, "notes": ["Our DFT code projects the states on free atoms' orbitals, made orthogonal by Löwdin's method, and our own script averages over energy, so counts and shares are approximate.", "A shell's centre is the mean energy of the middle 80% of its filled states, over all its element's atoms, and its marks are the means around their 10% and 90% points. Its count includes its share of the bonds, so a formally empty shell has one too.", "In our tests against measurement (in arXiv:1505.05245 and arXiv:2007.11150), r²SCAN put the d states of Zn and Cd 1.6 to 3.2 eV too high.", "Energies are from the Fermi level, and states are counted down to −17 eV. A shell may have gaps between its marks, so its centre is a mean and needn't be a level. Weight in a distant band can pull a mark far out, and the centre too.", "Densities of states are of both spins, and are converged to about 5%, except beside narrow peaks and in dips. Those at the Fermi level are averaged over about 0.1 eV, so beside a steep edge they take in its tail.", "The empty d shell of Sr is projected on for the shares, and not for the counts.", "The d shell of Sr is wide enough to take in part of the neighbours' states, so its weight at the Fermi level can be too high."], "caution": "Some of these results are doubtful; see the notes after them.", "structure": {"cell": {"a": 5.231, "b": 12.802, "c": 6.884, "beta": 111.62}, "sites": [["Sr", "2a", 0, 0, 0], ["Mg", "2c", 0, 0, 0.5], ["Zn", "2d", 0, 0.5, 0.5], ["Zn", "4e", 0.25, 0.25, 0], ["Zn", "8j", 0.1046, 0.3828, 0.2256], ["Zn", "8j", 0.1825, 0.1805, 0.3544]], "relaxed_in": "r²SCAN", "starting_structure": "a calculated one from the Alexandria database"}, "values": {"filled_shells": {"Zn 3d": {"electrons_per_atom": 10.0, "centre_eV": -7.63, "lower_mark_eV": -8.3, "upper_mark_eV": -7.1}}, "states_at_the_fermi_level_per_eV_per_atom": 0.26, "mean_states_per_eV_per_atom_in_ranges_from_the_fermi_level": {"−1.5 to 0 eV": 0.34, "−0.3 to 0 eV": 0.3, "0 to 0.3 eV": 0.24, "0 to 1.5 eV": 0.24}, "shares_at_the_fermi_level_percent": {"Sr 4d": 21, "Zn 3d": 2, "the rest": 77}, "states_at_the_fermi_level_per_eV_per_atom_of_its_element": {"Sr 4d": 0.71, "Zn 3d": 0.006}}, "ground_state": {"method": "r²SCAN", "program": "our DFT code", "energy_above_hull_meV_per_atom": 99, "magnetic_order": "none"}, "notes_on_the_results": {"notes": ["Within 1.5 eV of the Fermi level the density of states, per eV and atom and averaged over about 0.1 eV, is highest (0.39) at −0.35 eV. Within 1.5 eV of the Fermi level it is lowest (0.21) at +0.40 eV.", "The rest of the states lies in shells that aren't named, such as most elements' outer s, or in no orbital, as between the atoms. At the Fermi level it is so large that the named shells are a poor description. Most metals' empty p shells aren't projected on, so their neighbours' counts and shares take in part of that weight."]}, "run_times": {"this_property": ["Our DFT code, r²SCAN single point with density of states, 2 runs (13 atoms, 384 k-points, 2,475-point k-mesh for the density of states): 63 to 84 s each on 16 vCPUs (AMD EPYC).", "Of these, the runs added for the analysis of the shells (methods run: r²SCAN) used 22 vCPU-minutes.", "Of these, the runs added for the analysis of the Fermi level (methods run: r²SCAN) used 17 vCPU-minutes.", "A calculation may also rest on runs that weren't added for it."]}}